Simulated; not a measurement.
{"material": "amorphous SiO₂ on SiGe", "family": "amorphous insulators on silicon, germanium and other cubic channels", "design": {"channel": "SiGe", "host": "Si", "guest": null, "share": 0.4, "nitrogen": 0}, "what": "one periodic stack of amorphous SiO₂ and SiGe(001), with two interfaces", "formula": "Ge44O106Si89", "method": "A stack is periodic, with two abrupt interfaces on SiGe(001), and has no native oxide, interlayer, hydrogen or fixed charge. The insulator has just enough extra anions to take the electrons of the faces' cut bonds. The channel is an unstrained, ordered cell of eight atoms, and not a random alloy. The insulator was melted and quenched between the faces by the learned potential PET-MAD, with every mass set to 25 u, under restraints that keep the channel whole, its back bonds free of anions, the anions apart and the film unpolarised. Then r²SCAN relaxed it for up to about eight steps at one k-point, with the channel's inner planes held, and lined up the two sides by the potentials at their atoms. The insulator's edges are medians over 6 cells of the glass alone, which PET-MAD quenched and r²SCAN relaxed. They are from PBE0 with 1/ε∞ of exact exchange, in one snapshot of PET-MAD's zero-point and 300 K vibrations. The channel's edges are HSE06's at r²SCAN's lattice, with the valence edge raised as spin–orbit coupling raises r²SCAN's. The code is our DFT code, but for the channel's lattice and spin–orbit shift and the glass's ε∞, which are VASP's.", "check_against_measurements": {"summary": "This method failed its check, against internal photoemission from one group on 12 channels and photoemission from seven groups on silicon. Between channels, a change in the insulator's conduction edge over the channel's valence edge was 0.68 eV off (root mean square), where 0.5 was allowed and predicting no change gives 0.70. A change of insulator was 0.69 eV off for electrons, against 0.64, and 0.87 for holes, against 0.92. Without silica, both were about twice as far off as predicting no change. Against internal photoemission, the conduction edges of insulators other than silica lay 0.5 eV too low on silicon, on average, and 0.5 eV too high on germanium. Barriers for holes were 0.7 eV too high on average, and Al₂O₃'s and HfO₂'s on silicon 0.9 to 2.3 eV too high. Nine of the alloy channels weren't compared, SiGe among them. The channel's gap, which the barrier for electrons subtracts, is unchecked, as are the density, the permittivity and the bonds.", "properties": {}}, "caveats": ["The potential feels no long-range field, and it sets where the ions near the interface end up, and so the interface's dipole. Melting eight pairs again in r²SCAN moved their mean barriers by up to 0.7 eV, and the standard errors leave that out.", "A stack has a gap if r²SCAN gives it over 0.3 eV at its one k-point. The others are averaged in, and the mean is unsound if they are the majority.", "By our own rule, a cell is partly crystallised if its cations' strongest Bragg peak is over half a perfect crystal's. Glassy ones have 0.15 to 0.4 of it, and some lie between.", "The hybrid's gaps of these glasses can miss those of real films by about 2 eV either way. Silica's is 9.9 eV against a measured 8.9 (Afanas'ev and Stesmans, 2000)."], "this_stack": {"electron_barrier_ev": 3.695, "hole_barrier_ev": 5.254, "r2scan_gap_at_one_k_point_ev": 0.802}, "mean_of_all_stacks": {"electron_barrier_ev": 3.876, "hole_barrier_ev": 5.073, "percent_with_a_gap": 80.0}, "partly_crystallised": false, "strongest_bragg_peak_of_the_cations": 0.257, "mean_atom_of_the_channel_faces": {"bonds_to_insulator_anions": 2.0, "bonds_to_insulator_cations": 0.0, "bonds_along_the_face": 0.0, "share_with_under_four_bonds": 0.125}, "largest_force_left_ev_angstrom": 0.058, "quench_ps": 13.8, "structure_from_learned_potential": {"lattice_angstrom": [[11.106, 0.0, 0.0], [0.0, 11.106, 0.0], [0.0, 0.0, 32.581]], "sites_fractional": [["Si", 0.0165, 0.9818, 0.4386], ["Ge", 0.2748, 0.3077, 0.4204], ["Si", 0.0121, 0.5112, 0.4353], ["Ge", 0.2611, 0.7491, 0.4176], ["Si", 0.5116, 0.0048, 0.4247], ["Ge", 0.7691, 0.2323, 0.4109], ["Si", 0.5223, 0.4465, 0.4433], ["Ge", 0.7798, 0.8004, 0.4277], ["Si", 0.1228, 0.4025, 0.3809], ["Ge", 0.3866, 0.1391, 0.3859], ["Si", 0.1232, 0.8862, 0.3836], ["Ge", 0.4073, 0.6171, 0.3845], ["Si", 0.6278, 0.3804, 0.3844], ["Ge", 0.9087, 0.1027, 0.3779], ["Si", 0.6288, 0.8848, 0.381], ["Ge", 0.8924, 0.6401, 0.3903], ["Si", 0.0099, 0.2595, 0.3404], ["Ge", 0.2536, 0.0096, 0.3425], ["Si", 0.0079, 0.7547, 0.3417], ["Ge", 0.2564, 0.5177, 0.3399], ["Si", 0.5089, 0.2563, 0.3408], ["Ge", 0.7516, 0.007, 0.3383], ["Si", 0.5083, 0.7552, 0.3402], ["Ge", 0.7566, 0.5118, 0.3445], ["Si", 0.1223, 0.125, 0.2983], ["Ge", 0.3778, 0.375, 0.2983], ["Si", 0.1223, 0.625, 0.2983], ["Ge", 0.3778, 0.875, 0.2983], ["Si", 0.6223, 0.125, 0.2983], ["Ge", 0.8778, 0.375, 0.2983], ["Si", 0.6223, 0.625, 0.2983], ["Ge", 0.8778, 0.875, 0.2983], ["Si", 0.0027, 0.0, 0.2557], ["Ge", 0.2472, 0.25, 0.2557], ["Si", 0.0027, 0.5, 0.2557], ["Ge", 0.2472, 0.75, 0.2557], ["Si", 0.5027, 0.0, 0.2557], ["Ge", 0.7472, 0.25, 0.2557], ["Si", 0.5027, 0.5, 0.2557], ["Ge", 0.7472, 0.75, 0.2557], ["Si", 0.1223, 0.375, 0.2131], ["Ge", 0.3778, 0.125, 0.2131], ["Si", 0.1223, 0.875, 0.2131], ["Ge", 0.3778, 0.625, 0.2131], ["Si", 0.6223, 0.375, 0.2131], ["Ge", 0.8778, 0.125, 0.2131], ["Si", 0.6223, 0.875, 0.2131], ["Ge", 0.8778, 0.625, 0.2131], ["Si", 0.0027, 0.25, 0.1704], ["Ge", 0.2472, 0.0, 0.1704], ["Si", 0.0027, 0.75, 0.1704], ["Ge", 0.2472, 0.5, 0.1704], ["Si", 0.5027, 0.25, 0.1704], ["Ge", 0.7472, 0.0, 0.1704], ["Si", 0.5027, 0.75, 0.1704], ["Ge", 0.7472, 0.5, 0.1704], ["Si", 0.1223, 0.125, 0.1278], ["Ge", 0.3778, 0.375, 0.1278], ["Si", 0.1223, 0.625, 0.1278], ["Ge", 0.3778, 0.875, 0.1278], ["Si", 0.6223, 0.125, 0.1278], ["Ge", 0.8778, 0.375, 0.1278], ["Si", 0.6223, 0.625, 0.1278], ["Ge", 0.8778, 0.875, 0.1278], ["Si", 0.0096, 0.9998, 0.0828], ["Ge", 0.2451, 0.2497, 0.0833], ["Si", 0.9997, 0.5063, 0.0862], ["Ge", 0.2464, 0.7534, 0.0801], ["Si", 0.5086, 0.9903, 0.0865], ["Ge", 0.7469, 0.2477, 0.0856], ["Si", 0.5016, 0.4971, 0.085], ["Ge", 0.7464, 0.7492, 0.0866], ["Si", 0.1055, 0.3793, 0.0425], ["Ge", 0.3947, 0.1213, 0.0467], ["Si", 0.118, 0.8796, 0.0327], ["Ge", 0.3914, 0.6278, 0.0401], ["Si", 0.6101, 0.3588, 0.0427], ["Ge", 0.8868, 0.1329, 0.0431], ["Si", 0.6173, 0.858, 0.0419], ["Ge", 0.8818, 0.6369, 0.044], ["Si", 0.9543, 0.2928, 0.998], ["Ge", 0.272, 0.014, 0.9978], ["Si", 0.9527, 0.7818, 0.9924], ["Ge", 0.2557, 0.4915, 0.0063], ["Si", 0.5404, 0.1961, 0.9971], ["Ge", 0.7537, 0.9933, 0.0104], ["Si", 0.5462, 0.7037, 0.9925], ["Ge", 0.7444, 0.4963, 0.0128], ["O", 0.4956, 0.4495, 0.7194], ["O", 0.0965, 0.4538, 0.8179], ["O", 0.9649, 0.8356, 0.849], ["O", 0.3807, 0.417, 0.4384], ["Si", 0.5907, 0.6813, 0.4925], ["Si", 0.7326, 0.2814, 0.8891], ["Si", 0.6416, 0.3315, 0.5211], ["O", 0.107, 0.7902, 0.5974], ["O", 0.9934, 0.5265, 0.603], ["O", 0.8091, 0.5093, 0.8295], ["O", 0.345, 0.094, 0.8642], ["Si", 0.4532, 0.1829, 0.8469], ["O", 0.8095, 0.1282, 0.7502], ["Si", 0.0908, 0.8277, 0.823], ["O", 0.5648, 0.0914, 0.6631], ["O", 0.5514, 0.6632, 0.6153], ["O", 0.2305, 0.1437, 0.9675], ["O", 0.7814, 0.3524, 0.7666], ["O", 0.888, 0.9116, 0.4454], ["O", 0.3869, 0.8671, 0.8854], ["O", 0.8888, 0.8742, 0.5785], ["O", 0.0176, 0.4666, 0.9314], ["Si", 0.2997, 0.2022, 0.7762], ["O", 0.6928, 0.9482, 0.7073], ["Si", 0.8732, 0.326, 0.4891], ["O", 0.4611, 0.4438, 0.6235], ["O", 0.6367, 0.3549, 0.9172], ["Si", 0.8645, 0.5435, 0.6275], ["O", 0.2444, 0.534, 0.8737], ["O", 0.2044, 0.6007, 0.6277], ["O", 0.2172, 0.6426, 0.5459], ["O", 0.3474, 0.7709, 0.6035], ["O", 0.6508, 0.2614, 0.619], ["O", 0.6509, 0.105, 0.9872], ["O", 0.4077, 0.2461, 0.6057], ["Si", 0.1183, 0.4834, 0.6256], ["O", 0.5773, 0.3593, 0.4781], ["O", 0.2328, 0.723, 0.4702], ["O", 0.9223, 0.5093, 0.7239], ["O", 0.0794, 0.4309, 0.6699], ["O", 0.9692, 0.2535, 0.7991], ["O", 0.3695, 0.9387, 0.963], ["Si", 0.723, 0.4113, 0.8068], ["Si", 0.8058, 0.042, 0.7099], ["Si", 0.2225, 0.7021, 0.5928], ["O", 0.7969, 0.2238, 0.4646], ["O", 0.0238, 0.6181, 0.8748], ["Si", 0.3654, 0.6854, 0.7266], ["O", 0.7459, 0.7282, 0.8451], ["Si", 0.8381, 0.6227, 0.7119], ["Si", 0.6319, 0.0585, 0.5066], ["O", 0.0769, 0.9749, 0.5507], ["O", 0.8919, 0.7317, 0.7375], ["Si", 0.35, 0.4267, 0.7188], ["O", 0.566, 0.386, 0.5581], ["O", 0.7364, 0.1438, 0.9042], ["O", 0.5107, 0.9923, 0.5226], ["Si", 0.8229, 0.85, 0.8368], ["Si", 0.3273, 0.9527, 0.8502], ["Si", 0.1305, 0.5718, 0.8452], ["O", 0.0291, 0.7564, 0.522], ["Si", 0.9595, 0.5955, 0.918], ["Si", 0.4215, 0.8964, 0.5018], ["O", 0.993, 0.2734, 0.5107], ["O", 0.3361, 0.3526, 0.9969], ["O", 0.4917, 0.6654, 0.7515], ["O", 0.648, 0.6014, 0.9837], ["Si", 0.458, 0.8842, 0.9287], ["O", 0.5049, 0.7568, 0.9482], ["O", 0.5707, 0.0987, 0.8527], ["Si", 0.6582, 0.0339, 0.8854], ["Si", 0.9511, 0.4044, 0.6912], ["O", 0.7799, 0.3818, 0.5218], ["O", 0.3944, 0.6896, 0.6779], ["O", 0.1143, 0.9337, 0.4726], ["O", 0.303, 0.3213, 0.7484], ["O", 0.6092, 0.5383, 0.8695], ["Si", 0.6542, 0.667, 0.5807], ["O", 0.6073, 0.4829, 0.7886], ["O", 0.4696, 0.9698, 0.7274], ["O", 0.7463, 0.9827, 0.5233], ["O", 0.2091, 0.3855, 0.6042], ["O", 0.0711, 0.2875, 0.8741], ["O", 0.9853, 0.6993, 0.9523], ["O", 0.0562, 0.8678, 0.7763], ["O", 0.2355, 0.5528, 0.9558], ["Si", 0.2911, 0.4816, 0.9168], ["Si", 0.6837, 0.1292, 0.6371], ["O", 0.6134, 0.0631, 0.456], ["Si", 0.3188, 0.2574, 0.9591], ["O", 0.7647, 0.5808, 0.5943], ["O", 0.8162, 0.5934, 0.9077], ["Si", 0.1727, 0.9869, 0.5144], ["O", 0.3046, 0.8124, 0.7419], ["O", 0.1824, 0.314, 0.4651], ["O", 0.1958, 0.1292, 0.51], ["O", 0.6974, 0.3056, 0.8407], ["Si", 0.1384, 0.6714, 0.5044], ["O", 0.6736, 0.8102, 0.5739], ["O", 0.2648, 0.3363, 0.9214], ["O", 0.4304, 0.197, 0.7982], ["O", 0.0036, 0.2456, 0.9534], ["O", 0.4597, 0.2115, 0.9548], ["Si", 0.9254, 0.8628, 0.7543], ["O", 0.2901, 0.5581, 0.7309], ["O", 0.6978, 0.5912, 0.7214], ["O", 0.5505, 0.5829, 0.4582], ["O", 0.7151, 0.0338, 0.6007], ["O", 0.6249, 0.6159, 0.5349], ["Si", 0.8823, 0.2512, 0.7592], ["O", 0.8454, 0.3878, 0.9878], ["Si", 0.0827, 0.3081, 0.8248], ["O", 0.4741, 0.763, 0.5034], ["O", 0.4112, 0.9293, 0.4521], ["O", 0.0735, 0.5643, 0.4772], ["O", 0.3923, 0.9279, 0.806], ["Si", 0.0211, 0.8452, 0.5625], ["O", 0.8609, 0.3392, 0.8954], ["Si", 0.1011, 0.2106, 0.4847], ["O", 0.823, 0.8903, 0.789], ["O", 0.4362, 0.4942, 0.9186], ["O", 0.5198, 0.8689, 0.6539], ["Si", 0.7445, 0.5943, 0.864], ["O", 0.6371, 0.1881, 0.5273], ["O", 0.152, 0.6936, 0.8188], ["Si", 0.5317, 0.3301, 0.6021], ["O", 0.5795, 0.9614, 0.9191], ["O", 0.3089, 0.3692, 0.6755], ["Si", 0.3577, 0.9441, 0.7577], ["Si", 0.3372, 0.3611, 0.6276], ["O", 0.0335, 0.1283, 0.4494], ["O", 0.9088, 0.4185, 0.452], ["O", 0.1863, 0.9186, 0.8443], ["Si", 0.7564, 0.9279, 0.5699], ["O", 0.7988, 0.1245, 0.6683], ["O", 0.756, 0.9499, 0.8637], ["O", 0.8537, 0.8864, 0.9814], ["O", 0.464, 0.32, 0.8654], ["Si", 0.4535, 0.7483, 0.6377], ["O", 0.8513, 0.417, 0.6537], ["O", 0.8592, 0.6481, 0.6628], ["Si", 0.5579, 0.966, 0.6887], ["O", 0.9551, 0.2805, 0.7167], ["O", 0.1962, 0.2305, 0.8097], ["O", 0.923, 0.9566, 0.716], ["O", 0.2769, 0.0692, 0.7551], ["Si", 0.994, 0.3317, 0.9132], ["Si", 0.5354, 0.4271, 0.8911], ["O", 0.2933, 0.9117, 0.5239], ["O", 0.7003, 0.7599, 0.4735], ["Si", 0.5767, 0.5468, 0.7451]]}, "structure_after_r2scan": {"lattice_angstrom": [[11.106, 0.0, 0.0], [0.0, 11.106, 0.0], [0.0, 0.0, 32.581]], "sites_fractional": [["Si", 0.0192, 0.9588, 0.4378], ["Ge", 0.2776, 0.2937, 0.4206], ["Si", 0.0084, 0.4905, 0.4347], ["Ge", 0.2692, 0.7289, 0.4169], ["Si", 0.5122, 0.9861, 0.4253], ["Ge", 0.7802, 0.2143, 0.4083], ["Si", 0.5272, 0.4174, 0.4433], ["Ge", 0.7778, 0.7853, 0.4275], ["Si", 0.1267, 0.3903, 0.3815], ["Ge", 0.3888, 0.1271, 0.3876], ["Si", 0.128, 0.8698, 0.3841], ["Ge", 0.4207, 0.6007, 0.3838], ["Si", 0.6323, 0.3631, 0.384], ["Ge", 0.9203, 0.0884, 0.3747], ["Si", 0.6295, 0.8723, 0.3805], ["Ge", 0.891, 0.6272, 0.391], ["Si", 0.0083, 0.2563, 0.3393], ["Ge", 0.2513, 0.0036, 0.3431], ["Si", 0.0041, 0.7481, 0.3417], ["Ge", 0.2546, 0.5146, 0.3405], ["Si", 0.5048, 0.2491, 0.3407], ["Ge", 0.7476, 0.0037, 0.3385], ["Si", 0.5036, 0.7501, 0.3394], ["Ge", 0.7532, 0.5048, 0.3443], ["Si", 0.1223, 0.125, 0.2983], ["Ge", 0.3778, 0.375, 0.2983], ["Si", 0.1223, 0.625, 0.2983], ["Ge", 0.3778, 0.875, 0.2983], ["Si", 0.6223, 0.125, 0.2983], ["Ge", 0.8778, 0.375, 0.2983], ["Si", 0.6223, 0.625, 0.2983], ["Ge", 0.8778, 0.875, 0.2983], ["Si", 0.0027, 0.0, 0.2557], ["Ge", 0.2472, 0.25, 0.2557], ["Si", 0.0027, 0.5, 0.2557], ["Ge", 0.2472, 0.75, 0.2557], ["Si", 0.5027, 0.0, 0.2557], ["Ge", 0.7472, 0.25, 0.2557], ["Si", 0.5027, 0.5, 0.2557], ["Ge", 0.7472, 0.75, 0.2557], ["Si", 0.1223, 0.375, 0.2131], ["Ge", 0.3778, 0.125, 0.2131], ["Si", 0.1223, 0.875, 0.2131], ["Ge", 0.3778, 0.625, 0.2131], ["Si", 0.6223, 0.375, 0.2131], ["Ge", 0.8778, 0.125, 0.2131], ["Si", 0.6223, 0.875, 0.2131], ["Ge", 0.8778, 0.625, 0.2131], ["Si", 0.0027, 0.25, 0.1704], ["Ge", 0.2472, 0.0, 0.1704], ["Si", 0.0027, 0.75, 0.1704], ["Ge", 0.2472, 0.5, 0.1704], ["Si", 0.5027, 0.25, 0.1704], ["Ge", 0.7472, 0.0, 0.1704], ["Si", 0.5027, 0.75, 0.1704], ["Ge", 0.7472, 0.5, 0.1704], ["Si", 0.1223, 0.125, 0.1278], ["Ge", 0.3778, 0.375, 0.1278], ["Si", 0.1223, 0.625, 0.1278], ["Ge", 0.3778, 0.875, 0.1278], ["Si", 0.6223, 0.125, 0.1278], ["Ge", 0.8778, 0.375, 0.1278], ["Si", 0.6223, 0.625, 0.1278], ["Ge", 0.8778, 0.875, 0.1278], ["Si", 0.0093, 0.9983, 0.0831], ["Ge", 0.2454, 0.2494, 0.084], ["Si", 0.0003, 0.5048, 0.0867], ["Ge", 0.2462, 0.7524, 0.0807], ["Si", 0.5087, 0.9889, 0.0871], ["Ge", 0.7467, 0.2467, 0.0861], ["Si", 0.5011, 0.4953, 0.0851], ["Ge", 0.7472, 0.7481, 0.0871], ["Si", 0.1042, 0.3757, 0.043], ["Ge", 0.3909, 0.1172, 0.0476], ["Si", 0.1155, 0.8743, 0.0328], ["Ge", 0.3877, 0.6246, 0.0407], ["Si", 0.6079, 0.3546, 0.043], ["Ge", 0.8842, 0.1289, 0.0437], ["Si", 0.616, 0.855, 0.0426], ["Ge", 0.8806, 0.6331, 0.0444], ["Si", 0.9523, 0.2883, 0.0001], ["Ge", 0.2695, 0.0066, 0.9996], ["Si", 0.95, 0.7751, 0.9931], ["Ge", 0.2532, 0.487, 0.0069], ["Si", 0.5363, 0.1913, 0.9987], ["Ge", 0.7519, 0.9883, 0.0113], ["Si", 0.543, 0.7001, 0.9949], ["Ge", 0.7424, 0.4925, 0.0146], ["O", 0.4919, 0.4244, 0.7208], ["O", 0.0903, 0.436, 0.8194], ["O", 0.9604, 0.8208, 0.8495], ["O", 0.3826, 0.4022, 0.4397], ["Si", 0.5937, 0.6562, 0.4927], ["Si", 0.7296, 0.2675, 0.8909], ["Si", 0.64, 0.295, 0.5187], ["O", 0.1102, 0.7584, 0.5984], ["O", 0.9905, 0.4954, 0.6046], ["O", 0.8047, 0.4951, 0.8306], ["O", 0.3409, 0.0765, 0.8642], ["Si", 0.4486, 0.1665, 0.8472], ["O", 0.8034, 0.1096, 0.753], ["Si", 0.0853, 0.8105, 0.823], ["O", 0.5585, 0.0653, 0.6621], ["O", 0.5522, 0.6329, 0.6188], ["O", 0.2264, 0.1381, 0.9704], ["O", 0.779, 0.3351, 0.7685], ["O", 0.8855, 0.8978, 0.4448], ["O", 0.3811, 0.8522, 0.8868], ["O", 0.8951, 0.8488, 0.5816], ["O", 0.0151, 0.4547, 0.933], ["Si", 0.2922, 0.1817, 0.7769], ["O", 0.6839, 0.9311, 0.7101], ["Si", 0.8726, 0.2995, 0.4871], ["O", 0.4551, 0.4159, 0.6197], ["O", 0.633, 0.3413, 0.9185], ["Si", 0.8615, 0.5122, 0.6288], ["O", 0.24, 0.5203, 0.8741], ["O", 0.2067, 0.5666, 0.6263], ["O", 0.2178, 0.615, 0.5447], ["O", 0.3496, 0.739, 0.6031], ["O", 0.6458, 0.2362, 0.6184], ["O", 0.6472, 0.101, 0.9889], ["O", 0.4044, 0.215, 0.6056], ["Si", 0.1163, 0.4527, 0.6264], ["O", 0.5725, 0.3154, 0.4757], ["O", 0.2275, 0.696, 0.4682], ["O", 0.9222, 0.489, 0.7253], ["O", 0.0798, 0.406, 0.6718], ["O", 0.9616, 0.2335, 0.8029], ["O", 0.3662, 0.9354, 0.9633], ["Si", 0.7196, 0.3956, 0.8082], ["Si", 0.797, 0.0245, 0.7123], ["Si", 0.2247, 0.6703, 0.5919], ["O", 0.7995, 0.196, 0.4623], ["O", 0.0184, 0.603, 0.8758], ["Si", 0.3599, 0.6617, 0.7273], ["O", 0.7411, 0.7139, 0.8478], ["Si", 0.8347, 0.5991, 0.7123], ["Si", 0.6346, 0.0224, 0.5083], ["O", 0.0836, 0.9478, 0.5534], ["O", 0.8847, 0.7123, 0.7367], ["Si", 0.3462, 0.4023, 0.7186], ["O", 0.5612, 0.3516, 0.5549], ["O", 0.7309, 0.1294, 0.9053], ["O", 0.5136, 0.9554, 0.5242], ["Si", 0.818, 0.8342, 0.8378], ["Si", 0.3235, 0.9347, 0.8505], ["Si", 0.1244, 0.5554, 0.8461], ["O", 0.03, 0.7311, 0.5233], ["Si", 0.9556, 0.5831, 0.9195], ["Si", 0.421, 0.8676, 0.5008], ["O", 0.9932, 0.2496, 0.509], ["O", 0.3346, 0.3485, 0.998], ["O", 0.4877, 0.6424, 0.7513], ["O", 0.6453, 0.5991, 0.986], ["Si", 0.4525, 0.8742, 0.9298], ["O", 0.4974, 0.7482, 0.9505], ["O", 0.5671, 0.0836, 0.8524], ["Si", 0.6542, 0.0201, 0.8855], ["Si", 0.9519, 0.3808, 0.6937], ["O", 0.7759, 0.3517, 0.5196], ["O", 0.3858, 0.6665, 0.6785], ["O", 0.1079, 0.9088, 0.4747], ["O", 0.2945, 0.297, 0.7475], ["O", 0.6055, 0.5224, 0.8704], ["Si", 0.6542, 0.6396, 0.5837], ["O", 0.6025, 0.4638, 0.7898], ["O", 0.4588, 0.949, 0.7266], ["O", 0.7481, 0.9478, 0.5263], ["O", 0.2021, 0.3501, 0.6052], ["O", 0.0686, 0.2722, 0.8763], ["O", 0.9803, 0.6896, 0.953], ["O", 0.0493, 0.8478, 0.7763], ["O", 0.2345, 0.5469, 0.956], ["Si", 0.2873, 0.4712, 0.9177], ["Si", 0.6796, 0.1058, 0.6377], ["O", 0.6162, 0.0305, 0.4583], ["Si", 0.3151, 0.2504, 0.9612], ["O", 0.7595, 0.5445, 0.596], ["O", 0.8122, 0.5772, 0.9094], ["Si", 0.1723, 0.9621, 0.515], ["O", 0.2998, 0.7881, 0.7437], ["O", 0.1865, 0.2919, 0.4658], ["O", 0.1947, 0.1046, 0.5106], ["O", 0.6949, 0.2911, 0.8425], ["Si", 0.1366, 0.6461, 0.5037], ["O", 0.6806, 0.7824, 0.5815], ["O", 0.2586, 0.3272, 0.9235], ["O", 0.4235, 0.1812, 0.7987], ["O", 0.9999, 0.2354, 0.956], ["O", 0.4557, 0.205, 0.9562], ["Si", 0.9181, 0.8421, 0.7544], ["O", 0.2863, 0.5332, 0.7315], ["O", 0.6951, 0.5659, 0.7223], ["O", 0.5684, 0.5462, 0.4617], ["O", 0.7208, 0.0083, 0.6033], ["O", 0.6237, 0.6001, 0.5371], ["Si", 0.8781, 0.2315, 0.7621], ["O", 0.8441, 0.3828, 0.9898], ["Si", 0.0774, 0.2904, 0.8269], ["O", 0.47, 0.7322, 0.4995], ["O", 0.4098, 0.9098, 0.4521], ["O", 0.0666, 0.5401, 0.4778], ["O", 0.3899, 0.9077, 0.8066], ["Si", 0.0256, 0.8186, 0.5641], ["O", 0.8581, 0.3244, 0.8975], ["Si", 0.1042, 0.1873, 0.4839], ["O", 0.8163, 0.868, 0.7894], ["O", 0.4326, 0.4804, 0.919], ["O", 0.5187, 0.8401, 0.6557], ["Si", 0.7406, 0.579, 0.8657], ["O", 0.6418, 0.153, 0.5283], ["O", 0.1455, 0.6761, 0.8192], ["Si", 0.5266, 0.3006, 0.5994], ["O", 0.5751, 0.9489, 0.9194], ["O", 0.3113, 0.3448, 0.6748], ["Si", 0.3513, 0.9216, 0.7585], ["Si", 0.3339, 0.3312, 0.6266], ["O", 0.0412, 0.1052, 0.448], ["O", 0.9053, 0.395, 0.4504], ["O", 0.1824, 0.9008, 0.8438], ["Si", 0.7614, 0.8994, 0.5734], ["O", 0.7891, 0.1084, 0.6713], ["O", 0.7532, 0.9376, 0.8637], ["O", 0.8511, 0.8793, 0.9821], ["O", 0.4601, 0.3029, 0.8664], ["Si", 0.4518, 0.7203, 0.6387], ["O", 0.8508, 0.3885, 0.6566], ["O", 0.8551, 0.6201, 0.663], ["Si", 0.5513, 0.9426, 0.689], ["O", 0.9559, 0.2596, 0.7207], ["O", 0.1896, 0.2128, 0.8105], ["O", 0.9143, 0.9389, 0.7172], ["O", 0.2695, 0.0465, 0.7573], ["Si", 0.9916, 0.3189, 0.9152], ["Si", 0.5311, 0.4113, 0.892], ["O", 0.2931, 0.8842, 0.5229], ["O", 0.6998, 0.7397, 0.4737], ["Si", 0.5727, 0.5237, 0.7456]]}, "definitions": "The barrier for holes is the channel's valence edge less the insulator's, and that for electrons is the insulator's conduction edge less the channel's. By our own rule, the glass's valence edge passes over one filled level for every 20 anions, which in oxides usually puts it 0.2 to 0.7 eV under the highest, and with nitrogen can put it further. Its conduction edge passes over up to as many empty levels that are spread over fewer than ten atoms.", "run_times": ["r²SCAN and HSE06 on the channel's crystal in our DFT code (8 atoms): 40 s on 16 vCPUs (AMD EPYC).", "melt, quench and vibrations of the glass with PET-MAD, 6 runs (117 atoms): 2,438 to 2,602 s each on 4 vCPUs (AMD EPYC).", "r²SCAN relaxation of the glass in our DFT code, 6 runs (117 atoms): 114 to 294 s each on 16 vCPUs (AMD EPYC, Intel Xeon).", "levels of the glass in our DFT code, once with HSE06 and twice with dielectric-dependent PBE0, 6 runs (117 atoms): 205 to 374 s each on 16 vCPUs (AMD EPYC, Intel Xeon).", "melt and quench of the insulator on the channel with PET-MAD, 10 runs (239 atoms): 703 to 1,711 s each on 16 vCPUs (AMD EPYC, Intel Xeon).", "r²SCAN relaxation of the stack in our DFT code, 10 runs (239 atoms): 153 to 458 s each on 16 vCPUs (AMD EPYC, Intel Xeon)."]}